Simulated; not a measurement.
{"step": "AlCl* + H* → Al* + HCl*", "face": "Ru(0001)", "about": "Part of a network of reactions for the thermal atomic layer deposition of Ru on itself. The slab was cut from the crystal at rev-vdW-DF2's lattice (a = 2.711, c = 4.276 Å), and is 6.4 Å thick, with its lowest 50% of atoms held. In rev-vdW-DF2's tests of this slab with Cl, CO and an adatom, a finer k-mesh than the energies' moved an energy of adsorption by up to 0.01 eV (0.5%), a wider cell (where the site was the same) by 0.01 eV (0.6%), and more held layers by 0.07 eV (3.3%), where the percentages are of those energies' mean size.", "method": "Plane-wave PAW DFT in our DFT code. rev-vdW-DF2 made the structures and vibrations, from starts that learned potentials proposed, and r²SCAN+rVV10, optB88-vdW and RPBE are single points on those structures. optB88-vdW is close kin to rev-vdW-DF2, so their agreement shows little, and RPBE has no dispersion, so it binds large fragments too weakly. A star marks what is adsorbed. Each fragment is alone in its cell on a clean face, where a film that grows is crowded and rough. Energies are electronic, with no zero-point energy unless they say so. The slab is Ru64, with its lowest 32 atoms held, in a cell of 1.02 nm² by 22.5 Å, with a dipole correction. Its k-mesh is 2×2 shifted for structures and 3×3 shifted for energies, which are extrapolated from a Gaussian smearing of 0.2 eV. Each energy had a search for lower electronic states. rev-vdW-DF2's also tested for a magnet, and the other methods have spin only where it found one. Wavenumbers are with the slab held still, so by the reduced mass the stretch of a bond to one of its atoms is too low, by up to about half where that atom is much the lighter. Reactants and products are each at their lowest found, and apart, from runs that aren't among those timed here. Atoms count as bonded within 1.22 times the sum of their covalent radii plus 0.1 Å, and hollows of different stacking aren't told apart.", "search": "The learned potential PET-MAD began 36 scans and 80 guesses with the bonds half made, and refined the lowest, which it also tried at 24 other places. Another learned potential climbed from 32 copies of the lowest tops. DFT tried 4 of the lowest paths, and a lower one may exist. Moves between sites and conformers are taken to be faster than the step. One calculator jumped between all these structures, which is the likely cause of any warning on its trajectory's energy.", "known_errors": ["Against 15 barriers of small molecules on Ru, Rh, Ir and NiAl, derived from measurements (three are those of functionals that match molecular beams, one of them RPBE), the mean absolute error was 0.41 eV (46% of the mean size) in rev-vdW-DF2, 0.50 (55%) in r²SCAN+rVV10, 0.35 (39%) in optB88-vdW and 0.16 (18%) in RPBE. On average rev-vdW-DF2 put the 7 from the gas 0.56 eV (77%) too low, the 5 splittings on the surface 0.29 eV (31%) too low and the 3 recombinations 0.28 eV (22%) too high. In rev-vdW-DF2, 29 differences between them of over 0.2 eV (0.87 on average) were 58% off, and 86% had the right sign. So rev-vdW-DF2 missed our pass mark (0.2 eV and 25%, with differences under 50% off and 85% right in sign). RPBE met it. Trends between faces are barely tested. No measured case had a halogen, a precursor or a large ligand, or was on Mo or a silicide.", "In all 26 whole reactions that were checked against tabulated enthalpies (of metal halides, carbonyls and RuO₄), all four methods put the way from the gaseous precursor to the film too far uphill, by a mean 1.6 to 1.9 eV a molecule (47% to 57% of the mean size). Their spread doesn't show this error, and how it's shared among the steps is unknown.", "A random 162 steps were searched again on PET-MAD alone, about three times as hard and from another seed. In rev-vdW-DF2 its top was over 0.1 eV lower (about 14% of a typical barrier) in 24, and that much higher in 11. Only 10 of the lower ones were converged saddles that lead to the products, and those were at most 0.5 eV lower.", "As a test of the program alone, VASP made r²SCAN+rVV10 single points on the same structures for 1099 steps of smaller fragments without spin. Its barriers differed from our DFT code's by a mean 0.004 eV (0.6% of their mean size), and by at most 0.03."], "outcome": "In DFT a rough band between a minimum of the reactants and one of the products showed no saddle above both, so the top is the highest minimum on it.", "top_above_the_reactants_eV": {"rev-vdW-DF2": 2.19, "r²SCAN+rVV10": 2.41, "optB88-vdW": 2.17, "RPBE": 2.27, "range": "0.24 eV, 11% of their mean size (0.24 eV without RPBE)"}, "reaction_energy_eV": {"rev-vdW-DF2": 2.1, "r²SCAN+rVV10": 2.27, "optB88-vdW": 2.11, "RPBE": 2.38, "range": "0.28 eV, 13% of their mean size (0.17 eV without RPBE)", "signs": "agree"}, "rates": {"about": "By transition-state theory, at kT/h over the highest in free energy of the top and the two sides, with no tunnelling, diffusion or count of equivalent paths. Where two fragments meet, a constant is per site, and is to be multiplied by both coverages. The adsorbate's atoms vibrate harmonically on a rigid slab, with imaginary modes and those under 50 cm⁻¹ raised to that, which understates the entropy of what is loosely bound.", "°C": [200, 300, 400], "forward": {"rev-vdW-DF2_zero_point_change_to_the_top_eV": -0.02, "rev-vdW-DF2_prefactor_over_the_top_at_300_°C_per_s": "1.1e+14", "log10_rate_constant_per_s": {"rev-vdW-DF2": [-9.3, -5.1, -2.1], "r²SCAN+rVV10": [-11.6, -7.0, -3.8], "optB88-vdW": [-9.1, -4.9, -1.9], "RPBE": [-11.7, -7.1, -3.9], "range": [2.6, 2.2, 2.0], "range_without_RPBE": [2.5, 2.1, 1.9]}}, "backward": {"rev-vdW-DF2_zero_point_change_to_the_top_eV": -0.03, "rev-vdW-DF2_prefactor_over_the_top_at_300_°C_per_s": "1.8e+13", "log10_rate_constant_per_s": {"rev-vdW-DF2": [12.5, 12.7, 12.8], "r²SCAN+rVV10": [11.9, 12.2, 12.4], "optB88-vdW": [12.8, 12.9, 13.0], "RPBE": [13.0, 13.1, 13.1], "range": [1.1, 0.9, 0.7], "range_without_RPBE": [0.9, 0.7, 0.6]}}}, "in_rev-vdW-DF2": {"apart": {"AlCl*": "Al to 3 Ru", "H*": "H to 3 Ru", "Al*": "Al to 3 Ru", "HCl*": "Cl to 1 Ru"}, "along_the_path": {"before": {"eV_against_the_top_on_the_structures_mesh": -1.73, "parting_Al1–Cl2_Å": 2.23, "forming_Cl2–H3_Å": 4.42, "bonded": "Al to 3 Ru; Cl to 1 Ru; H to 3 Ru"}, "top": {"eV_against_the_top_on_the_structures_mesh": 0.0, "parting_Al1–Cl2_Å": 4.58, "forming_Cl2–H3_Å": 1.34, "bonded": "Al to 3 Ru"}, "after": {"eV_against_the_top_on_the_structures_mesh": 0.0, "parting_Al1–Cl2_Å": 4.58, "forming_Cl2–H3_Å": 1.34, "bonded": "Al to 3 Ru"}}, "at_the_top": {"bonds_to_the_slab_Å": {"Al1–Ru(s)": [2.48, 2.49, 2.49]}, "own_bonds_Å": {"Cl2–H3": 1.34}, "bader_charge_e": 0.93, "bader_charges_e": {"Al1": 1.05, "Cl2": -0.35, "H3": 0.23}, "work_function_eV": {"clean": 5.3, "with_it": 5.24}, "d_band_centre_of_the_bonded_atoms_when_clean_eV": -1.46, "largest_move_of_a_slab_atom_Å": 0.09, "wavenumbers_cm-1": "12 18 52 147 152 224 294 300 2170", "structure_Å": "Al1 0.00 0.00 1.88; Cl2 3.75 2.13 3.42; H3 3.94 2.27 2.10; Ru(s) -1.44 -0.84 0.02; Ru(s) 1.42 -0.84 0.02; Ru(s) -0.01 1.65 0.02"}}, "notes": ["In RPBE the top lies below the reactants or the products, so the barrier is only the rise to the higher of those."], "run_times": ["a search for a fragment's poses with the learned potential PET-MAD (66 atoms): 81 s on 16 vCPUs (AMD EPYC).", "a search for a step's saddles with the learned potential PET-MAD (67 atoms): 2,652 s on 16 vCPUs (Intel Xeon).", "rev-vdW-DF2 search for a saddle and its ends in our DFT code, with the learned potential PET-MAD choosing the steps, 2 runs (67 atoms): 1,451 to 2,211 s each on 16 vCPUs (Intel Xeon).", "rev-vdW-DF2 relaxation of a slab in our DFT code (64 atoms): 29 s on 16 vCPUs (AMD EPYC).", "rev-vdW-DF2 single point on a slab in our DFT code, with a search for lower electronic states, 3 runs (64 to 67 atoms): 16 to 310 s each on 16 vCPUs (AMD EPYC).", "r²SCAN+rVV10 single point on a slab in our DFT code, with a search for lower electronic states, 2 runs (64 to 67 atoms): 125 to 130 s each on 16 vCPUs (AMD EPYC).", "optB88-vdW single point on a slab in our DFT code, with a search for lower electronic states, 2 runs (64 to 67 atoms): 32 to 55 s each on 16 vCPUs (AMD EPYC).", "RPBE single point on a slab in our DFT code, with a search for lower electronic states, 2 runs (64 to 67 atoms): 24 to 42 s each on 16 vCPUs (AMD EPYC).", "searches for saddles and their ends with a learned potential, and not DFT (67 atoms): 14 s on one shared H100.", "rev-vdW-DF2 force constants of an adsorbate by finite differences in our DFT code (67 atoms): 258 s on 16 vCPUs (Intel Xeon)."]}